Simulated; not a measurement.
{"material": "Hf₅Si₃ on GaAs(110)", "family": "metallic compounds on III–V and II–VI semiconductors", "design": {"semiconductor": "GaAs", "face": "(110)", "contact": "Hf5Si3"}, "name": "Hf₅Si₃ on GaAs(110)", "semiconductor": "GaAs", "semiconductor_face": "(110)", "contact": "Hf5Si3", "contact_structure": "Mn₅Si₃ type", "contact_space_group": "P6_3/mcm", "spin": "none, so any magnetic order is left out", "terminating_element": null, "segregated_element": null, "method": "Periodic cells of alternating semiconductor and contact, each with two interfaces and its own orientation of the contact, which takes the strain. The learned potential PET-MAD chose each cell's endings and arrangement. Our DFT code then relaxed all but the semiconductor's middle in r²SCAN (PAW, 480 eV). A barrier joins r²SCAN's Fermi level to the bulk's HSE06 band edges through the electrostatic potential in that middle, with spin–orbit coupling in the valence edge. It and the interface energy are means of the cell's two interfaces. The interface energy is against the bulk semiconductor and the strained contact, whose strain energy is the learned potential's, at the chemical potentials given, which are in the middle of any range that is left free, and against the pure element for any added atoms. That with no reservoir has each cell at the potentials that favour it least, of those that the two crystals allow. A relaxation has settled once its forces are under 0.12 eV/Å and the next step promises under 0.03 eV, or once they are under 0.35 eV/Å and two steps have gained under 0.03 eV.", "check_against_measurements": {"summary": "This method failed its comparison with measurements on such contacts. Against 47 published barriers of cleanly laid contacts on III–V crystals, nearly all pure metals and two on an antimony-covered face, it was 0.30 eV off (root mean square), and 0.19 eV too low on average. The difference between two contacts on one crystal was 0.22 eV off, which is worse than the 0.17 eV of predicting none, though the difference between two semiconductors under one metal did beat that. These compounds, the ordered alloys and interface energies are unchecked. So these values are this method's, and aren't known to be a real contact's.", "properties": {}}, "notes": ["with one cell, the barrier is that of the arrangement found, and another search could give a different one", "arsenic's chemical potential is against its layers as r²SCAN relaxed them, which lie much further apart than in grey arsenic", "every interface is clean and at 0 K; the search lets the outer 3 to 4 Å of each crystal mix, which for a reactive metal can take up most or all of the contact, as that may be only 11 Å thick", "the search is short and can miss the lowest arrangement, and the barriers have no image lowering or band bending", "the k-mesh is shifted to leave out the zone's centre, so states at a band's very edge aren't sampled; a negative barrier means that the Fermi level lies in the band, and its size is rough", "VASP supplied the band edges' small steps from the k-mesh to the true extrema, and the spin–orbit shift"], "caution": "Some of these results are doubtful; see the notes after them.", "electron_barrier_eV": 0.49, "hole_barrier_eV": 0.74, "hse06_band_gap_eV": 1.23, "interface_energy_J_per_m2": 0.35, "interface_energy_with_no_reservoir_J_per_m2": 0.89, "values_are": "means over the cells", "cells_without_a_result": 0, "barrier_standard_error_eV": 0.16, "barrier_standard_error_is": "from the difference between a cell's two interfaces", "chemical_potentials_against_the_elements_eV": {"Ga": -0.45, "As": -0.45, "Hf": -0.63, "Si": -1.05}, "cells": [{"contact_face": "(10-10)", "contact_strains_percent": [3.4, 2.0], "area_angstrom2": 45.5, "formula": "As27Ga23Hf22Si12", "electron_barrier_eV": 0.49, "hole_barrier_eV": 0.74, "interface_energy_J_per_m2": 0.35, "rough_electron_barriers_at_the_semiconductors_upper_and_lower_faces_from_the_field_in_its_middle_eV": [0.64, 0.33], "k_mesh": [6, 4, 1], "largest_force_eV_per_angstrom": 0.096, "relaxation_settled": true, "thickest_mixed_layer_angstrom": 0.2, "contact_atoms": 34, "contact_atoms_over_3.6_angstrom_from_the_semiconductors": 20, "structure_from_the_learned_potential": {"lattice_angstrom": [[0.0, 5.671, 0.0], [-8.019, 0.0, 0.0], [0.277, 1.948, 39.016]], "species": ["Si", "Si", "Hf", "Hf", "Hf", "Hf", "As", "Hf", "Hf", "Si", "As", "As", "As", "Ga", "Ga", "Ga", "Ga", "As", "As", "Ga", "As", "Ga", "As", "Ga", "As", "Ga", "As", "Ga", "As", "Ga", "As", "Ga", "As", "Ga", "As", "Ga", "As", "Ga", "As", "Ga", "As", "Ga", "As", "Ga", "As", "Ga", "As", "As", "Ga", "As", "Ga", "As", "Ga", "Ga", "As", "Ga", "As", "As", "Hf", "Hf", "As", "Si", "Hf", "Hf", "Hf", "Hf", "Si", "Si", "Si", "Si", "Hf", "Hf", "Hf", "Hf", "Si", "Hf", "Si", "Hf", "Hf", "Hf", "Hf", "Hf", "Si", "Si"], "cartesian_positions_angstrom": [[-2.084, 2.803, -15.041], [-5.261, 5.684, -15.042], [-7.662, 4.234, -14.712], [-7.664, 1.412, -14.638], [-2.71, 5.728, -14.092], [-4.667, 2.783, -14.075], [-0.569, 5.549, -12.473], [-1.546, 2.786, -12.425], [-5.829, 5.665, -12.418], [-6.792, 2.863, -12.416], [-3.672, 4.244, -11.944], [-6.01, 1.503, -10.17], [-1.969, 1.575, -10.017], [-3.903, 5.744, -9.947], [-0.033, 5.775, -9.934], [-6.002, 2.834, -8.024], [-2.016, 2.849, -7.981], [-8.014, 4.231, -8.049], [-4.01, 4.262, -8.007], [-4.01, 0.0, -6.015], [-6.015, 1.418, -6.015], [0.0, 0.0, -6.015], [-2.005, 1.418, -6.015], [-2.005, 2.835, -4.01], [-4.01, 4.253, -4.01], [-6.015, 2.835, -4.01], [0.0, 4.253, -4.01], [0.0, 0.0, -2.005], [-2.005, 1.418, -2.005], [-4.01, 0.0, -2.005], [-6.015, 1.418, -2.005], [-6.015, 2.835, 0.0], [0.0, 4.253, 0.0], [-2.005, 2.835, 0.0], [-4.01, 4.253, 0.0], [-4.01, 0.0, 2.005], [-6.015, 1.418, 2.005], [0.0, 0.0, 2.005], [-2.005, 1.418, 2.005], [-2.005, 2.835, 4.01], [-4.01, 4.253, 4.01], [-6.015, 2.835, 4.01], [0.0, 4.253, 4.01], [0.0, 0.0, 6.015], [-2.005, 1.418, 6.015], [-4.01, 0.0, 6.015], [-6.015, 1.418, 6.015], [-7.964, 4.254, 8.004], [-1.985, 2.961, 7.861], [-4.038, 4.285, 8.142], [-6.03, 2.759, 8.121], [-1.876, 1.393, 9.68], [-4.068, 0.35, 9.986], [-0.096, 5.404, 10.183], [-6.217, 1.437, 10.314], [-1.046, 2.993, 11.218], [-3.403, 3.35, 12.605], [-3.402, 0.412, 12.609], [-5.574, 1.928, 13.085], [-1.166, 4.789, 13.219], [-6.502, 4.754, 13.246], [-0.251, 1.949, 13.331], [-4.365, 4.746, 14.861], [-2.418, 1.924, 14.861], [-7.395, 0.526, 15.469], [-7.395, 3.364, 15.501], [-4.989, 1.931, 15.794], [-1.787, 4.776, 15.849], [-0.962, 1.936, 17.279], [-5.82, 4.787, 17.279], [-3.395, 3.352, 17.638], [-3.393, 0.519, 17.639], [-6.406, 1.936, 18.234], [-0.368, 4.783, 18.252], [-4.279, 1.928, 19.896], [-1.468, 1.939, 19.905], [-2.508, 4.782, 19.898], [-5.315, 4.77, 19.9], [-6.417, 1.937, 21.565], [-0.381, 4.767, 21.571], [-3.401, 0.522, 22.168], [-3.399, 3.358, 22.136], [-0.966, 1.945, 22.539], [-5.826, 4.755, 22.524]]}, "structure_relaxed_in_r2scan": {"lattice_angstrom": [[0.0, 5.671, 0.0], [-8.019, 0.0, 0.0], [0.302, 1.946, 39.008]], "species": ["Si", "Si", "Hf", "Hf", "Hf", "Hf", "As", "Hf", "Hf", "Si", "As", "As", "As", "Ga", "Ga", "Ga", "Ga", "As", "As", "Ga", "As", "Ga", "As", "Ga", "As", "Ga", "As", "Ga", "As", "Ga", "As", "Ga", "As", "Ga", "As", "Ga", "As", "Ga", "As", "Ga", "As", "Ga", "As", "Ga", "As", "Ga", "As", "As", "Ga", "As", "Ga", "As", "Ga", "Ga", "As", "Ga", "As", "As", "Hf", "Hf", "As", "Si", "Hf", "Hf", "Hf", "Hf", "Si", "Si", "Si", "Si", "Hf", "Hf", "Hf", "Hf", "Si", "Hf", "Si", "Hf", "Hf", "Hf", "Hf", "Hf", "Si", "Si"], "cartesian_positions_angstrom": [[-2.121, 2.777, -15.04], [-5.301, 5.719, -15.05], [-7.691, 4.235, -14.744], [-7.691, 1.415, -14.596], [-2.761, 5.745, -14.061], [-4.698, 2.756, -14.029], [-0.583, 5.502, -12.482], [-1.598, 2.775, -12.421], [-5.842, 5.661, -12.408], [-6.884, 2.904, -12.381], [-3.716, 4.213, -11.911], [-5.97, 1.542, -10.178], [-1.967, 1.555, -10.012], [-3.907, 5.747, -9.949], [0.002, 5.789, -9.97], [-5.994, 2.847, -8.024], [-1.99, 2.86, -7.989], [-7.995, 4.255, -8.051], [-3.994, 4.263, -8.005], [-4.01, 0.0, -6.015], [-6.015, 1.418, -6.015], [0.0, 0.0, -6.015], [-2.005, 1.418, -6.015], [-2.005, 2.835, -4.01], [-4.01, 4.253, -4.01], [-6.015, 2.835, -4.01], [0.0, 4.253, -4.01], [0.0, 0.0, -2.005], [-2.005, 1.418, -2.005], [-4.01, 0.0, -2.005], [-6.015, 1.418, -2.005], [-6.015, 2.835, 0.0], [0.0, 4.253, 0.0], [-2.005, 2.835, 0.0], [-4.01, 4.253, 0.0], [-4.01, 0.0, 2.005], [-6.015, 1.418, 2.005], [0.0, 0.0, 2.005], [-2.005, 1.418, 2.005], [-2.005, 2.835, 4.01], [-4.01, 4.253, 4.01], [-6.015, 2.835, 4.01], [0.0, 4.253, 4.01], [0.0, 0.0, 6.015], [-2.005, 1.418, 6.015], [-4.01, 0.0, 6.015], [-6.015, 1.418, 6.015], [-7.962, 4.261, 8.005], [-1.98, 2.96, 7.866], [-4.048, 4.278, 8.122], [-6.04, 2.75, 8.124], [-1.891, 1.383, 9.679], [-4.087, 0.352, 9.945], [-0.113, 5.394, 10.22], [-6.221, 1.439, 10.304], [-1.095, 3.003, 11.234], [-3.407, 3.399, 12.575], [-3.381, 0.415, 12.627], [-5.547, 1.926, 13.085], [-1.143, 4.805, 13.21], [-6.489, 4.751, 13.259], [-0.221, 1.971, 13.32], [-4.378, 4.748, 14.891], [-2.407, 1.954, 14.856], [-7.383, 0.538, 15.504], [-7.388, 3.367, 15.521], [-4.991, 1.924, 15.831], [-1.79, 4.772, 15.876], [-0.976, 1.964, 17.259], [-5.809, 4.792, 17.281], [-3.406, 3.361, 17.647], [-3.393, 0.53, 17.641], [-6.42, 1.947, 18.238], [-0.362, 4.805, 18.256], [-4.276, 1.917, 19.905], [-1.477, 1.948, 19.907], [-2.524, 4.797, 19.903], [-5.318, 4.763, 19.912], [-6.418, 1.928, 21.557], [-0.389, 4.764, 21.578], [-3.42, 0.518, 22.181], [-3.399, 3.353, 22.147], [-0.982, 1.945, 22.558], [-5.826, 4.716, 22.554]]}}], "notes_on_the_results": {"notes": ["in cell 1 the two interfaces together are rich in the semiconductor's anions, as the search could choose among a face's endings and add atoms; a real contact with fewer to draw on could have another barrier", "the search could add or remove atoms at the chemical potentials given, as if from a reservoir, and the interface energy includes what that gained; had the two crystals been their only source, with pure elements left over, the same cells would give 0.89 J/m², or less if those elements reacted in turn", "the calculated gap is 0.2 to 0.4 eV narrower than the measured one"]}, "run_times": ["structure search with the learned potential PET-MAD (84 atoms): 520 s on 16 vCPUs (AMD EPYC).", "r²SCAN relaxation in our DFT code (84 atoms): 101 s on 16 vCPUs (AMD EPYC).", "r²SCAN single point in our DFT code (84 atoms): 767 s on 16 vCPUs (AMD EPYC)."]}